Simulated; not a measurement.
{"formula": "SrCu9Sn4", "space_group": "I4/mcm", "property": "Mössbauer parameters", "of": {"nucleus": "119Sn"}, "method": {"name": "r²SCAN", "program": "dft", "known_error": "In our tests its isomer shifts missed 27 measured ones by 0.12 mm/s on average, and its splittings were typically a quarter off, and too large for tin(II)."}, "notes": ["The parameters are for atoms at rest. Velocities are for the γ ray of 23.87 keV. The splitting has the sign of eQVzz, for the excited level's tabulated quadrupole moment Q of −132 mb (Stone, IAEA, INDC(NDS)-0833, 2021).", "The isomer shift is against CaSnO₃ or SnO₂, from the density at the nucleus by a straight line that is fitted to the measured shifts of 27 sites. How well it ranks similar crystals hasn't been tested.", "Spin–orbit coupling is left out, which can move the gradients at and beside Sn. In our tests it moved some heavy elements' by next to nothing, and Bi's in Bi₂Se₃ by over half."], "structure": {"cell": {"a": 8.621, "c": 12.398}, "sites": [["Sr", "4a", 0, 0, 0.25], ["Cu", "4d", 0, 0.5, 0], ["Cu", "16k", 0.055, 0.2032, 0], ["Cu", "16l", 0.1077, 0.6077, 0.326], ["Sn", "16l", 0.1852, 0.6852, 0.1253]], "relaxed_in": "r²SCAN", "starting_structure": "a calculated one from the Materials Project"}, "values": {"sites": {"Sn": {"isomer_shift_mm_per_s": 1.62, "quadrupole_splitting_mm_per_s": -0.97, "Vzz_1e21_V_per_m2": 10.8, "asymmetry": 0.72, "Vzz_axis": "at 63° to its shortest bond (to Cu)"}}}, "ground_state": {"method": "r²SCAN", "program": "dft", "energy_above_hull_meV_per_atom": 0, "magnetic_order": "none"}, "notes_on_the_results": {"notes": ["By Löwdin's projections, Sn's valence shell holds 1.45 s and 3.31 p electrons, of which the p orbital along the axis of Vzz holds 0.96 electrons, and the two across it 1.17 each on average. These counts move charge from anions to cations, so they compare only between sites with like neighbours, and to about 0.03 electron. In our tests such counts followed large changes of a gradient, but not always those of about 10%. In a few test crystals an s electron was worth about +3.6 mm/s of shift, and a p electron −0.4."]}, "run_times": {"this_property": ["r²SCAN single point with electric field gradients, 2 runs (28 atoms): 21 s (5×5×5 k-mesh) and 31 s (6×6×6 k-mesh) on 16 vCPUs (AMD EPYC).", "r²SCAN single point (28 atoms, 200 k-points): 41 s on 16 vCPUs (AMD EPYC).", "Together these used 25 vCPU-minutes."]}}